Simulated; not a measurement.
{"formula": "Tl2ThAs2O6", "space_group": "C2/m", "property": "effective masses", "method": {"name": "r²SCAN+rVV10 without spin–orbit coupling or phonons, as the bare bands' conductivity masses, averaged over each edge's carriers at 300 K", "program": "The DFT code and BoltzTraP2 26.3.1", "known_error": "We have no test on the bands of thorium, whose masses depend strongly on the functional."}, "notes": ["The layers lie in the ab plane.", "A carrier's mass is the harmonic mean over directions.", "The distance to the next band is the least at one k-point, among the states within 0.1 eV of the edge.", "In reality an actinide's 5f bands are much changed by spin–orbit coupling and by correlation, which are left out, so the figures for any edge that is made of them are only a rough guide.", "Coordinates of k are in the reciprocal axes of the conventional cell.", "The remaining notes are on the crystal's structure and ground state.", "The gap in r²SCAN+rVV10 is typically 20 to 30% too narrow, by our tests.", "With spin–orbit coupling a gap in r²SCAN+rVV10 is usually too narrow, so it needn't be nearer the real one than the gap without."], "caution": "Some of these results are doubtful; see the notes after them.", "values": {"electron_mass_mₑ": 0.95, "electron_masses_by_direction_mₑ": {"along b": 0.57, "at 2° from c": 1.2, "at 2° from the normal to the bc plane": 1.7}, "electron_mass_within_layers_mₑ": 0.86, "electron_density_of_states_mass_mₑ": 3.2, "effective_density_of_conduction_states_at_300_K_per_cm3": 1.4e+20, "conduction_bottom_at": "near k = (0.29, 0.57, −0.09)", "distance_to_the_next_conduction_band_eV": 0.61, "hole_mass_mₑ": 0.79, "hole_masses_by_direction_mₑ": {"at 21° from [101]": 0.49, "at 3° from [10−1]": 0.66, "along b": 4.3}, "hole_mass_within_layers_mₑ": 1.1, "hole_density_of_states_mass_mₑ": 1.3, "effective_density_of_valence_states_at_300_K_per_cm3": 3.7e+19, "valence_top_at": "zone-boundary point k = (1, 0, 0)", "distance_to_the_next_valence_band_eV": 0.42}, "structure": {"cell": {"a": 10.494, "b": 6.055, "c": 6.874, "beta": 100.65}, "sites": [["Tl", "4i", 0.3095, 0, 0.797], ["Th", "2a", 0, 0, 0], ["As", "4i", 0.3711, 0, 0.3067], ["O", "4i", 0.2099, 0, 0.1708], ["O", "8j", 0.0661, 0.2799, 0.8157]], "relaxed_in": "r²SCAN+rVV10", "starting_structure": "a calculated one from the Alexandria database"}, "ground_state": {"method": "r²SCAN+rVV10", "program": "dft", "energy_above_hull_meV_per_atom": 68, "magnetic_order": "none"}, "notes_on_the_results": {"notes": ["HSE06 puts the conduction bottom at zone-boundary point k = (0.5, 0.5, 0), so the electrons' masses may differ from these."]}, "run_times": {"this_property": ["r²SCAN+rVV10 single point with band energies, 5 runs (11 atoms, 48 k-points): from 10 s (bands at 72 k-points) to 17 s (bands at 320 k-points) on 16 vCPUs (Intel Xeon), summing to 67 s.", "r²SCAN+rVV10 single point with band energies (11 atoms, 48 k-points, bands at 1 k-point): 9 s on 4 vCPUs (Intel Xeon).", "BoltzTraP2, band interpolation and Boltzmann transport (11 atoms, 3 bands, 591 irreducible k-points): 7 s on 4 vCPUs (Intel Xeon).", "Together these used 19 vCPU-minutes."]}}